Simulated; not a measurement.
{"formula": "KTlAsSe3", "space_group": "Pmmn", "property": "orbital make-up of the electronic states", "method": {"name": "r²SCAN+rVV10, with Löwdin's projections of the states", "program": "our DFT code", "known_error": "In our tests on 61 crystals, our DFT code and VASP agreed within 0.05 eV on a centre and 1 point on a share nine times in ten, but another choice of orbitals often changes a share by 10 to 60% of itself, and typically moves a centre by 0.1 eV, or by 0.3 for an early metal's d and 0.7 for a metal's p."}, "notes": ["Our DFT code projects the states on free atoms' orbitals, made orthogonal by Löwdin's method, and our own script averages over energy, so counts and shares are approximate.", "A shell's centre is the mean energy of the middle 80% of its filled states, over all its element's atoms, and its marks are the means around their 10% and 90% points. Its count includes its share of the bonds, so a formally empty shell has one too.", "Energies are from the Fermi level, and states are counted down to −17 eV. A shell may have gaps between its marks, so its centre is a mean and needn't be a level. Weight in a distant band can pull a mark far out, and the centre too.", "Densities of states are of both spins, and are converged to about 5%, except beside narrow peaks and in dips. Those at the Fermi level are averaged over about 0.1 eV, so beside a steep edge they take in its tail.", "The empty d shell of K isn't projected on, though those of Ca, Sr and Ba are. So the other atoms' figures take in part of that weight, and can read up to about a fifth higher than they would beside one of those three.", "The rest of the states lies in shells that aren't named, such as most elements' outer s, or in no orbital, as between the atoms. Most metals' empty p shells aren't projected on, so their neighbours' counts and shares take in part of that weight.", "These states are calculated without spin–orbit coupling, which would split Se 4p and Tl 6p."], "values": {"filled_shells": {"K 3p": {"electrons_per_atom": 6.0, "centre_eV": -13.66, "lower_mark_eV": -13.8, "upper_mark_eV": -13.5}, "Tl 6s": {"electrons_per_atom": 1.9, "centre_eV": -4.63, "lower_mark_eV": -5.8, "upper_mark_eV": -1.0}, "Tl 6p": {"electrons_per_atom": 1.0, "centre_eV": null, "lower_mark_eV": null, "upper_mark_eV": -1.1}, "As 4s": {"electrons_per_atom": 1.6, "centre_eV": -11.81, "lower_mark_eV": -15.0, "upper_mark_eV": -5.6}, "As 4p": {"electrons_per_atom": 2.9, "centre_eV": null, "lower_mark_eV": null, "upper_mark_eV": -2.3}, "Se 4p": {"electrons_per_atom": 4.5, "centre_eV": -2.24, "lower_mark_eV": -5.7, "upper_mark_eV": -0.8}}, "states_at_the_fermi_level_per_eV_per_atom": 0.077, "mean_states_per_eV_per_atom_in_ranges_from_the_fermi_level": {"−1.5 to 0 eV": 0.74, "−0.3 to 0 eV": 0.14, "0 to 0.3 eV": 0.074, "0 to 1.5 eV": 0.11}, "shares_at_the_fermi_level_percent": {"Se 4p": 57, "As 4p": 16, "As 4s": 12, "Tl 6s": 5, "Tl 6p": 3, "the rest": 6}, "states_at_the_fermi_level_per_eV_per_atom_of_its_element": {"Tl 6s": 0.024, "Tl 6p": 0.016, "As 4s": 0.053, "As 4p": 0.076, "Se 4p": 0.088}}, "structure": {"origin_choice": 2, "cell": {"a": 4.455, "b": 7.365, "c": 11.168}, "sites": [["K", "2a", 0.25, 0.25, 0.1574], ["Tl", "2b", 0.25, 0.75, 0.4464], ["As", "2a", 0.25, 0.25, 0.816], ["Se", "2b", 0.25, 0.75, 0.0805], ["Se", "4e", 0.25, 0.5027, 0.6894]], "relaxed_in": "r²SCAN+rVV10", "starting_structure": "a calculated one from the Alexandria database"}, "ground_state": {"method": "r²SCAN+rVV10", "program": "our DFT code", "energy_above_hull_meV_per_atom": 38, "magnetic_order": "none"}, "notes_on_the_results": {"notes": ["Part of Tl 6p lies far down, among the s bands, which pull its lower mark down to −13.6 eV, and can pull its centre too, which comes out at −4.14 eV, so neither is given as a value.", "Part of As 4p lies far down, among the s bands, which pull its lower mark down to −12.8 eV, and can pull its centre too, which comes out at −5.35 eV, so neither is given as a value.", "Within 1.5 eV of the Fermi level the density of states, per eV and atom and averaged over about 0.1 eV, is highest (1.42) at −1.20 eV. It stays above half of that from −1.68 to −0.73 eV, which reaches beyond those 1.5 eV. Within 1.5 eV of the Fermi level it is lowest (0.031) at the upper end of that range.", "The remaining notes are on the crystal's structure and ground state.", "The crystal's relaxation began in space group P2_1/m with 12 atoms in the primitive cell, and ended within 0.03 Å of the higher symmetry of space group Pmmn."]}, "run_times": {"this_property": ["Our DFT code, r²SCAN+rVV10 single point with density of states (12 atoms, 160 k-points, 810-point k-mesh for the density of states): 1.9 min on 16 vCPUs (Intel Xeon)."]}}